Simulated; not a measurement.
{"formula": "NiSb2O6", "space_group": "P4_2/mnm", "property": "infrared spectrum", "method": {"name": "r²SCAN+U (U = 2.4 eV on Ni), from the harmonic vibrations at Γ and the Born charges, with those charges from Berry phases, and with the electronic permittivity in HSE06", "program": "dft", "known_error": "In our tests of r²SCAN on 200 measured infrared and Raman lines of 41 crystals, half of the frequencies were within 1.6% and nine in ten within 7%, soft ones worst, but no intensity was compared with a measurement; none of those tests was on a magnet."}, "notes": ["By symmetry, the optical modes are 4A1g + 2B1g + 4B2g + 6Eg, seen in Raman spectra alone; 4A2u + 8Eu, seen in infrared spectra alone; and A1u + 2A2g + 5B1u + B2u, seen in neither.", "Only a few kinds of bond are examined in naming a mode's motion, so it may also stretch others.", "The magnetic order has less symmetry than the atoms, and the modes are averaged over its domains, so any splitting that it causes is left out.", "The lines are at their harmonic, transverse frequencies. Stability away from Γ wasn't calculated. Intensities are areas, averaged over directions and for a mole of the formula as it's written. A relative one has the largest as 100, and is null where symmetry forbids the line. Brackets give the direction of the field that is absorbed. Only the main shares of the kinetic energy are given.", "The values leave out spin–orbit coupling.", "The remaining notes are on the crystal's structure and ground state.", "In our tests on oxides of divalent Mn or Ni, the gap in r²SCAN with a U was mostly too narrow, by up to 1.8 eV.", "r²SCAN+U can choose the wrong magnetic order, or give one to a crystal that really has none."], "caution": "Some of these results are doubtful; see the notes after them.", "structure": {"cell": {"a": 4.661, "c": 9.256}, "sites": [["Ni", "2a", 0, 0, 0], ["Sb", "4e", 0, 0, 0.3323], ["O", "4f", 0.3097, 0.3097, 0], ["O", "8j", 0.302, 0.302, 0.3284]], "relaxed_in": "r²SCAN+U (U = 2.4 eV on Ni)", "starting_structure": "a calculated one from the Materials Project"}, "values": {"infrared_active_lines": 12, "strongest_line_cm-1": 658, "its_intensity_km_per_mol": 1951, "total_intensity_km_per_mol": 6295, "highest_polar_longitudinal_frequency_cm-1": 792, "lines": [{"frequency_cm-1": 111, "symmetry": "Eg", "relative_intensity": null, "raman_active": true, "kinetic_energy": "Sb 89%"}, {"frequency_cm-1": 116, "symmetry": "B1g", "relative_intensity": null, "raman_active": true, "kinetic_energy": "O 100%"}, {"frequency_cm-1": 158, "symmetry": "Eu (⊥ c)", "relative_intensity": 0, "raman_active": false, "kinetic_energy": "Ni 62%, Sb 29%"}, {"frequency_cm-1": 178, "symmetry": "B1u", "relative_intensity": null, "raman_active": false, "kinetic_energy": "Sb 68%, Ni 24%"}, {"frequency_cm-1": 196, "symmetry": "A1u", "relative_intensity": null, "raman_active": false, "kinetic_energy": "O 100%"}, {"frequency_cm-1": 227, "symmetry": "Eu (⊥ c)", "relative_intensity": 0, "raman_active": false, "kinetic_energy": "Ni 76%, Sb 18%"}, {"frequency_cm-1": 231, "symmetry": "Eg", "relative_intensity": null, "raman_active": true, "kinetic_energy": "Sb 55%, O 45%"}, {"frequency_cm-1": 246, "symmetry": "A2g", "relative_intensity": null, "raman_active": false, "kinetic_energy": "O 100%"}, {"frequency_cm-1": 255, "symmetry": "B2g", "relative_intensity": null, "raman_active": true, "kinetic_energy": "Sb 80%, O 20%"}, {"frequency_cm-1": 266, "symmetry": "Eu (⊥ c)", "relative_intensity": 44, "raman_active": false, "kinetic_energy": "O 68%, Sb 17%"}, {"frequency_cm-1": 272, "symmetry": "B1u", "relative_intensity": null, "raman_active": false, "kinetic_energy": "Ni 67%, Sb 22%"}, {"frequency_cm-1": 280, "symmetry": "Eg", "relative_intensity": null, "raman_active": true, "kinetic_energy": "O 55%, Sb 45%"}, {"frequency_cm-1": 283, "symmetry": "Eu (⊥ c)", "relative_intensity": 4, "raman_active": false, "kinetic_energy": "O 70%, Ni 16%"}, {"frequency_cm-1": 291, "symmetry": "A2u (∥ c)", "relative_intensity": 0, "raman_active": false, "kinetic_energy": "Ni 82%, Sb 18%"}, {"frequency_cm-1": 312, "symmetry": "Eu (⊥ c)", "relative_intensity": 28, "raman_active": false, "kinetic_energy": "Sb 44%, O 44%"}, {"frequency_cm-1": 315, "symmetry": "B1g", "relative_intensity": null, "raman_active": true, "kinetic_energy": "O 100%"}, {"frequency_cm-1": 316, "symmetry": "A1g", "relative_intensity": null, "raman_active": true, "kinetic_energy": "Sb 97%"}, {"frequency_cm-1": 378, "symmetry": "B2u", "relative_intensity": null, "raman_active": false, "kinetic_energy": "O 100%"}, {"frequency_cm-1": 395, "symmetry": "A2g", "relative_intensity": null, "raman_active": false, "kinetic_energy": "O 100%"}, {"frequency_cm-1": 471, "symmetry": "Eg", "relative_intensity": null, "raman_active": true, "kinetic_energy": "O 96%", "motion": "stretches Ni–O and Sb–O"}, {"frequency_cm-1": 476, "symmetry": "A2u (∥ c)", "relative_intensity": 98, "raman_active": false, "kinetic_energy": "O 77%, Sb 19%", "motion": "stretches Sb–O and Ni–O"}, {"frequency_cm-1": 499, "symmetry": "Eu (⊥ c)", "relative_intensity": 6, "raman_active": false, "kinetic_energy": "O 93%", "motion": "stretches Ni–O"}, {"frequency_cm-1": 518, "symmetry": "B1u", "relative_intensity": null, "raman_active": false, "kinetic_energy": "O 93%", "motion": "stretches Ni–O"}, {"frequency_cm-1": 530, "symmetry": "A1g", "relative_intensity": null, "raman_active": true, "kinetic_energy": "O 99%", "motion": "stretches Ni–O"}, {"frequency_cm-1": 561, "symmetry": "Eg", "relative_intensity": null, "raman_active": true, "kinetic_energy": "O 98%", "motion": "stretches Sb–O"}, {"frequency_cm-1": 578, "symmetry": "Eu (⊥ c)", "relative_intensity": 28, "raman_active": false, "kinetic_energy": "O 92%", "motion": "stretches Ni–O and Sb–O"}, {"frequency_cm-1": 605, "symmetry": "B2g", "relative_intensity": null, "raman_active": true, "kinetic_energy": "O 88%", "motion": "stretches Ni–O"}, {"frequency_cm-1": 613, "symmetry": "A2u (∥ c)", "relative_intensity": 10, "raman_active": false, "kinetic_energy": "O 99%", "motion": "stretches Sb–O"}, {"frequency_cm-1": 644, "symmetry": "Eg", "relative_intensity": null, "raman_active": true, "kinetic_energy": "O 94%", "motion": "stretches Sb–O"}, {"frequency_cm-1": 658, "symmetry": "Eu (⊥ c)", "relative_intensity": 100, "raman_active": false, "kinetic_energy": "O 95%", "motion": "stretches Sb–O"}, {"frequency_cm-1": 661, "symmetry": "A1g", "relative_intensity": null, "raman_active": true, "kinetic_energy": "O 100%", "motion": "stretches Sb–O"}, {"frequency_cm-1": 662, "symmetry": "B1u", "relative_intensity": null, "raman_active": false, "kinetic_energy": "O 95%", "motion": "stretches Sb–O"}, {"frequency_cm-1": 686, "symmetry": "B1u", "relative_intensity": null, "raman_active": false, "kinetic_energy": "O 92%", "motion": "stretches Sb–O"}, {"frequency_cm-1": 716, "symmetry": "B2g", "relative_intensity": null, "raman_active": true, "kinetic_energy": "O 95%", "motion": "stretches Sb–O and Ni–O"}, {"frequency_cm-1": 725, "symmetry": "A1g", "relative_intensity": null, "raman_active": true, "kinetic_energy": "O 98%", "motion": "stretches Sb–O and Ni–O"}, {"frequency_cm-1": 780, "symmetry": "A2u (∥ c)", "relative_intensity": 3, "raman_active": false, "kinetic_energy": "O 99%", "motion": "stretches Sb–O"}, {"frequency_cm-1": 797, "symmetry": "B2g", "relative_intensity": null, "raman_active": true, "kinetic_energy": "O 97%", "motion": "stretches Sb–O"}]}, "ground_state": {"method": "r²SCAN+U", "program": "dft", "energy_above_hull_meV_per_atom": 0, "magnetic_order": "antiferromagnetic"}, "notes_on_the_results": {"notes": ["The field's k-mesh was a little too coarse. So HSE06's response is corrected by half of the change that PBEsol+U shows from that mesh to a converged one, since HSE06's electronic permittivity changed by about that share in our tests. Uncorrected, the mean electronic permittivity is 4.05. In our tests HSE06's electronic permittivity was 5% below the measured one in MnO, and 7 to 25% below PBEsol+U's in four oxides.", "The second strongest line, at 476 cm⁻¹, is 98% as strong as the strongest, so a small error could make them change places.", "The Born charges, as means over directions and each element's atoms, are 2.12 for Ni, 4.96 for Sb and −2.01 for O. A line's dipole needn't follow from the mean Born charges, since their principal values run from −2.98 to −1.22 for O."]}, "run_times": {"this_property": ["r²SCAN+U finite-difference Γ-point phonons with their ground state (36 atoms, 32 k-points, spin-polarised): 49 min on 16 vCPUs (AMD EPYC).", "r²SCAN+U single point with Berry-phase polarisation, 31 runs (36 atoms, 112 k-points, spin-polarised): 2.9 to 12 min each on 16 vCPUs, summing to 3.1 h.", "HSE06 single point (36 atoms, 12 k-points, spin-polarised): 61 s on 16 vCPUs (AMD EPYC).", "HSE06 DFPT permittivity and Born charges with their ground state (36 atoms, 12 k-points, spin-polarised): 34 min on 32 vCPUs (AMD EPYC).", "PBEsol+U single point (36 atoms, 24 k-points, spin-polarised): 25 s on 4 vCPUs (AMD EPYC).", "PBEsol+U single point (36 atoms, 90 k-points, spin-polarised): 26 s on 16 vCPUs (AMD EPYC).", "PBEsol+U single point with band energies, 2 runs (36 atoms, 90 k-points, spin-polarised): 31 s (bands at 4 k-points) and 54 s (bands at 52 k-points) on 16 vCPUs (AMD EPYC).", "PBEsol+U DFPT permittivity and Born charges with their ground state (36 atoms, 12 k-points, spin-polarised): 3.2 min on 16 vCPUs (AMD EPYC).", "PBEsol+U DFPT permittivity and Born charges with their ground state (36 atoms, 72 k-points, 288-point k-mesh for the field's response in a reduced basis, spin-polarised): 9.6 min on 32 vCPUs (AMD EPYC).", "Together these used 87 vCPU-hours."]}}